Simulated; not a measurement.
{"formula": "Tl3Y3PaS8", "space_group": "R-3m", "property": "effective masses", "method": {"name": "r²SCAN+rVV10 without spin–orbit coupling or phonons, as the bare bands' conductivity masses, averaged over each edge's carriers at 300 K", "program": "The DFT code and BoltzTraP2 26.3.1", "known_error": "We have no test on magnets or on bands as narrow as its holes', whose masses depend strongly on the functional, and whose real carriers often hop as small polarons."}, "notes": ["A carrier's mass is the harmonic mean over directions.", "The distance to the next band is the least at one k-point, among the states within 0.1 eV of the edge.", "The masses are averaged over magnetic domains.", "The moments are held in their order, which a real crystal may have lost at 300 K. Another order, even of nearly the same energy, can halve or double a heavy mass.", "Values are capped at 50 mₑ. A heavier mass is only rough, and the interpolation's noise can make it far too light.", "In reality an actinide's 5f bands are much changed by spin–orbit coupling and by correlation, which are left out, so the figures for any edge that is made of them are only a rough guide.", "The remaining notes are on the crystal's structure and ground state.", "Few compounds of Pa have been made, so a missing competing phase is likelier than usual.", "A partly filled 5f shell has several states in r²SCAN, and a calculation can end in one that is up to 0.1 eV per atom above the lowest, with another gap and another ranking of the magnetic orders.", "r²SCAN puts the filled 5f levels of protactinium too high and the empty ones too low, so the real gap may be much wider than r²SCAN's.", "The ground state's band edges weren't searched for again with spin–orbit coupling, so its gap with that may be too wide. The ground state's two gaps alone don't show whether spin–orbit coupling has inverted the bands.", "With spin–orbit coupling a gap in r²SCAN+rVV10 is usually too narrow, unless the bands are inverted, so it needn't be nearer the real one than the gap without.", "r²SCAN+rVV10 can choose the wrong magnetic order, or give one to a crystal that really has none."], "caution": "Some of these results are doubtful; see the notes after them.", "structure": {"cell": {"a": 8.011, "c": 22.397}, "sites": [["Tl", "9d", 0.5, 0, 0.5], ["Y", "9e", 0.5, 0, 0], ["Pa", "3a", 0, 0, 0], ["S", "6c", 0, 0, 0.2673], ["S", "18h", 0.1659, 0.8341, 0.0661]], "relaxed_in": "r²SCAN+rVV10", "starting_structure": "a calculated one from the Alexandria database"}, "values": {"electron_mass_mₑ": 1.9, "electron_masses_by_direction_mₑ": {"in the ab plane": 2.0, "along c": 1.7}, "electron_density_of_states_mass_mₑ": 1.8, "effective_density_of_conduction_states_at_300_K_per_cm3": 6e+19, "distance_to_the_next_conduction_band_of_its_spin_eV": 0.03, "hole_mass_mₑ": "over 50", "hole_masses_by_direction_mₑ": {"in the ab plane": "over 50", "along c": 47}, "hole_density_of_states_mass_mₑ": 14, "effective_density_of_valence_states_at_300_K_per_cm3": 1.3e+21, "distance_to_the_next_valence_band_of_its_spin_eV": 1.25}, "ground_state": {"method": "r²SCAN+rVV10", "program": "dft", "energy_above_hull_meV_per_atom": 30, "magnetic_order": "antiferromagnetic", "kind_of_order_is_decided_in_this_method": false}, "notes_on_the_results": {"notes": ["Holes: 80 mₑ in the ab plane and 47.1 along c, with a harmonic mean of 65. Their density-of-states mass, with all bands and valleys, is 13.8 mₑ. At the edge's own wavevector, the next band of its spin lies 1.97 eV lower. Among the states within 0.1 eV of the edge, that vertical distance falls to about 1.25 eV.", "The gap of these bands, 0.59 eV, is well under HSE06's, 1.93, so their edges may be other states than the real ones, or have other shapes.", "The magnetic cell is twice as large as the crystal's primitive cell. That folds the bands, so the next band can be the same one, brought from another wavevector.", "The remaining notes are on the crystal's structure and ground state.", "The ground state's moments on protactinium are the spins alone, without the orbital moments that spin–orbit coupling brings. The real moments on protactinium, and their order, may be quite different, or they may vanish.", "The magnetic order is undecided, since the lowest states are too close to rank with confidence. The spins lie 8.0 Å or more apart and hardly couple, so they would be paramagnetic at all but the lowest temperatures.", "The gap depends on the order: in r²SCAN+rVV10 and on the same k-points, another state, with a net moment of 1.0 μB per formula unit, has a gap that is 0.06 eV narrower."]}, "run_times": {"this_property": ["r²SCAN+rVV10 single point with band energies, 6 runs (30 atoms, 64 k-points, spin-polarised): from 82 s (bands at 1 k-point) to 8.1 min (bands at 320 k-points) on 16 vCPUs (Intel Xeon), summing to 31 min.", "BoltzTraP2, band interpolation and Boltzmann transport (30 atoms, 14 bands, 325 irreducible k-points): 6 s on 4 vCPUs (Intel Xeon).", "Together these used 8.4 vCPU-hours."]}}